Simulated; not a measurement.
{"formula": "K3B6O10Br", "space_group": "R3m", "property": "relaxed structure and ground state", "method": {"name": "rVV10", "program": "VASP 6.6.1", "in_general": "The crystal is relaxed with density functional theory in VASP, a plane-wave PAW code, using rVV10, a nonlocal van der Waals functional, with spin. DFT starts from a learned potential's guess (PET-MAD or PET-OMat) where that lies near the starting structure, and from the starting structure too where the guess goes far. A few collinear magnetic orders are tried wherever a moment survives, and the relaxation keeps the starting symmetry unless such an order lowers it. All this is at 0 K, for perfectly ordered crystals, without zero-point energy, spin–orbit coupling or a Hubbard U. VASP gives the energies, forces and stresses, and our own optimiser moves the atoms and the cell, with the stress corrected for the finite cutoff."}, "values": {"volume_Å3_per_atom": 13.21, "density_g_per_cm3": 2.65, "formation_energy_eV_per_atom": -2.465, "band_gap_eV": 4.88, "least_direct_gap_eV": 4.88, "magnetic_order": "none"}, "structure": {"cell": {"a": 10.178, "c": 8.833}, "sites": [["K", "9b", 0.1527, 0.8473, 0], ["B", "9b", 0.1505, 0.8495, 0.5551], ["B", "9b", 0.246, 0.754, 0.3366], ["O", "3a", 0, 0, 0.6613], ["O", "9b", 0.2232, 0.7768, 0.4957], ["O", "18c", 0.0993, 0.4319, 0.2576], ["Br", "3a", 0, 0, 0.2197]], "relaxed_in": "rVV10", "starting_structure": "a measured one from the Crystallography Open Database", "before_relaxation": {"space_group": "R3m", "cell": {"a": 10.125, "c": 8.869}, "sites": [["K", "9b", 0.1531, 0.8469, 0], ["B", "9b", 0.1499, 0.8501, 0.5553], ["B", "9b", 0.2463, 0.7537, 0.3378], ["O", "3a", 0, 0, 0.6652], ["O", "9b", 0.2218, 0.7782, 0.4939], ["O", "18c", 0.1006, 0.4331, 0.2584], ["Br", "3a", 0, 0, 0.2214]]}}, "measured": ["Measured at an unlisted temperature: a = 10.125 Å and c = 8.869 Å (Xia et al., Journal of Applied Crystallography, 2016; COD 2300613). The relaxed volume is 0.6% larger. In the measured cell, the relaxed fractional coordinates put every atom within 0.04 Å of its measured place."], "notes_on_the_results": {"notes": ["Relaxed K₃B₆O₁₀Br: space group R3m, 20 atoms in the primitive cell, 13.21 Å³ per atom, 2.65 g/cm³", "Neighbours: K has 6 O (4 at 2.80 and 2 at 2.84 Å) and 2 Br at 3.32 and 3.34 Å. B1 has 3 O (2 at 1.37 and 1 at 1.38 Å). B2 has 4 O (1 at 1.46, 2 at 1.48 and 1 at 1.54 Å). O1 has 3 B at 1.54 Å. O2 and O3 have 2 B at 1.37 to 1.48 Å (124 to 128° apart) and 2 K at 2.80 to 2.84 Å. Br has 6 K (3 at 3.32 and 3 at 3.34 Å). The shortest K–B distance is 3.15 Å.", "Formation energy: −2.465 eV per atom, from bcc K (space group Im-3m), α-rhombohedral B (space group R-3m), O₂ molecules and solid Br₂ (space group Cmce).", "Magnetism: no moments survive from a start with parallel spins.", "Band gap (rVV10): 4.88 eV, direct, at Γ."]}, "run_times": {"this_calculation": ["VASP, rVV10 single point, 2 runs (20 atoms): 34 s (3×3×3 k-mesh, spin-polarised, light settings) and 55 s (100 k-points) on 32 vCPUs (AMD EPYC).", "The learned potential PET-OMat, finite-difference Hessian to precondition DFT's relaxation (20 atoms): 13 s on 4 vCPUs (AMD EPYC).", "VASP, rVV10 relaxation (20 atoms, 3×3×3 k-mesh, 4 steps): 83 s on 32 vCPUs (AMD EPYC).", "VASP, rVV10 single point with band energies (20 atoms, 54 k-points, bands at 48 k-points): 2.0 min on 32 vCPUs (AMD EPYC).", "Together these used 2.6 vCPU-hours."]}}